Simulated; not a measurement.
{"formula": "Sc2Ru5GaB2", "space_group": "P4/mbm", "property": "relaxed structure and formation energy", "method": {"name": "r²SCAN", "program": "dft", "known_error": "On alloys and other crystals with few anions or none in our tests, it missed measured formation enthalpies by 0.05 eV per atom and volumes by 1.5% on average. Its competing phases and elements may have used any of our builds. Put on one zero, their energies agreed within 0.13 meV per atom in nine of ten, but about one magnetic run in fifty ended in another state."}, "notes": ["A learned potential took the relaxation's first steps, and DFT finished it. No distortion of lower symmetry was looked for, except any that an order of spins or orbitals brings, so the crystal may be unstable against one.", "The hull is built from a list of measured and predicted phases of these elements, in the same method. Most of those were relaxed by a learned potential and then loosely by DFT, which in a few left the potential's cell as it was.", "In our tests the cohesive energies of 22 transition metals missed by 0.4 eV per atom on average, and a compound carries its elements' errors in proportion.", "The states at the Fermi level are averaged over about 0.1 eV.", "A label such as Ru1 counts that element's sites, in the structure's order.", "Our list of phases has no other structure of this formula, so none was compared."], "values": {"formation_energy_eV_per_atom": -0.607, "energy_above_hull_meV_per_atom": 0, "cohesive_energy_eV_per_atom": 6.08, "band_gap_eV": 0.0, "states_at_fermi_level_per_eV_per_atom": 0.77, "unenhanced_sommerfeld_coefficient_mJ_per_K2_per_mol_of_atoms": 1.81, "density_g_per_cm3": 8.72, "volume_Å3_per_atom": 13.07, "magnetic_order": "none", "dimensions_of_bonding": 3, "is_polar": false, "nearest_neighbours_Å": {"Ru–B": 2.18, "Ru–Ga": 2.59, "Sc–B": 2.63}, "neighbours": {"Sc": "3 B (1 at 2.63 and 2 at 2.83 Å), 10 Ru (2 at 2.75, 4 at 2.84 and 4 at 2.92 Å) and 2 Sc at 3.02 Å", "Ru1": "4 B at 2.24 Å, 6 Ru (4 at 2.73 and 2 at 3.02 Å) and 4 Sc at 2.75 Å", "Ru2": "2 B at 2.18 Å (88° apart), 2 Ga at 2.59 Å, 6 Ru at 2.73 to 3.02 Å and 4 Sc (2 at 2.84 and 2 at 2.92 Å)", "Ga": "8 Ru at 2.59 Å [cube]", "B": "6 Ru (4 at 2.18 and 2 at 2.24 Å) and 3 Sc (1 at 2.63 and 2 at 2.83 Å)"}, "shortest_distances_of_other_pairs_Å": {"Ga–Ga": 3.02, "Sc–Ga": 3.44}, "lowest_mixture_of_other_formulas": [{"formula": "Sc2Ru5B4", "space_group": "Pbam", "share_of_atoms": 0.55, "formation_energy_eV_per_atom": -0.683, "structure_is_from": "the Materials Project"}, {"formula": "ScRu3Ga2", "space_group": "P-3m1", "share_of_atoms": 0.3, "formation_energy_eV_per_atom": -0.488, "structure_is_by_analogy": true}, {"formula": "ScRu2", "space_group": "P6_3/mmc", "share_of_atoms": 0.15, "formation_energy_eV_per_atom": -0.404, "structure_is_from": "the Materials Project"}], "energy_above_that_mixture_meV_per_atom": -25}, "structure": {"cell": {"a": 9.299, "c": 3.023}, "sites": [["Sc", "4g", 0.1743, 0.6743, 0], ["Ru", "2c", 0, 0.5, 0.5], ["Ru", "8j", 0.0709, 0.2149, 0.5], ["Ga", "2a", 0, 0, 0], ["B", "4g", 0.3745, 0.8745, 0]], "relaxed_in": "r²SCAN", "before_relaxation": {"source": "a calculated one from the Alexandria database", "space_group": "P4/mbm", "cell": {"a": 9.38, "c": 3.043}, "sites": [["Sc", "4g", 0.1753, 0.6753, 0], ["Ru", "2c", 0, 0.5, 0.5], ["Ru", "8j", 0.0704, 0.2157, 0.5], ["Ga", "2a", 0, 0, 0], ["B", "4g", 0.3739, 0.8739, 0]]}}, "notes_on_the_results": {"notes": ["The formation energy is relative to hcp Sc (ferromagnetic in r²SCAN, unlike the real metal; the moments lower that metal by about 40 meV per Sc atom), hcp Ru, α-Ga and α-rhombohedral B.", "The relaxed crystal is itself among the listed phases, one from Alexandria.", "No lower state came from starting with parallel or opposed spins."]}, "run_times": {"relaxation_and_ground_state": ["The learned potential PET-MAD, first guess at the structure, which DFT may not use (20 atoms): 19 s on 4 vCPUs (AMD EPYC).", "r²SCAN single point, 10 runs (20 atoms): from 16 s (126 k-points, light settings) to 35 s (32 k-points, spin-polarised) on 4 vCPUs (AMD EPYC), summing to 4.5 min.", "r²SCAN single point, 9 runs: from 11 s (20 atoms, 352 k-points) to 28 s (40 atoms, 72 k-points, spin-polarised, light settings) on 16 vCPUs (AMD EPYC), summing to 2.5 min.", "r²SCAN relaxation (20 atoms, 144 k-points, 6 steps): 11 s on 16 vCPUs (AMD EPYC).", "r²SCAN single point with band energies (20 atoms, 162 k-points, bands at 114 k-points): 66 s on 16 vCPUs (AMD EPYC).", "Together these used 81 vCPU-minutes."]}}